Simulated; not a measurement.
{"formula": "C18H12CuN6S4", "space_group": "P-1", "property": "band gap and magnetic moments under pressure", "method": {"name": "r²SCAN+rVV10, from cells of slightly less and more volume with the shape and atoms relaxed, at 0 K", "program": "dft", "known_error": "In our tests of r²SCAN on nine mostly stiff crystals without moments, the gap's dE/d ln V was on average 1.0 eV from the measured one and its dE/dP 7 meV per GPa, though a soft crystal's error per GPa can be many times that, and those tests say nothing of a magnet's slopes."}, "notes": ["Its molecules, chains or layers are only weakly bound to one another, so the modulus, and any slope per GPa, is rough.", "The remaining notes are on the crystal's structure and ground state.", "Without a U, the gap in r²SCAN+rVV10 of a compound with moments on an open d shell can be several times too narrow.", "r²SCAN+rVV10 can choose the wrong magnetic order, or give one to a crystal that really has none."], "caution": "Some of these results are doubtful; see the notes after them.", "structure": {"cell": {"a": 7.424, "b": 8.954, "c": 9.211, "alpha": 115.76, "beta": 95.1, "gamma": 108.2}, "sites": [["Cu", "1a", 0, 0, 0], ["C", "2i", 0.1551, 0.4848, 0.27], ["C", "2i", 0.1741, 0.7729, 0.4631], ["C", "2i", 0.2223, 0.4592, 0.3983], ["C", "2i", 0.2428, 0.7534, 0.5951], ["C", "2i", 0.263, 0.1911, 0.8342], ["C", "2i", 0.2669, 0.5949, 0.562], ["C", "2i", 0.3227, 0.2566, 0.7249], ["C", "2i", 0.3988, 0.2057, 0.9576], ["C", "2i", 0.3991, 0.6982, 0.0147], ["N", "2i", 0.1328, 0.6391, 0.3063], ["N", "2i", 0.2331, 0.6153, 0.989], ["N", "2i", 0.3646, 0.3025, 0.6281], ["H", "2i", 0.0829, 0.6554, 0.2091], ["H", "2i", 0.117, 0.3877, 0.1385], ["H", "2i", 0.1488, 0.8899, 0.4753], ["H", "2i", 0.2412, 0.3355, 0.3705], ["H", "2i", 0.2762, 0.8602, 0.7219], ["H", "2i", 0.3212, 0.576, 0.6632], ["S", "2i", 0.0129, 0.0826, 0.7992], ["S", "2i", 0.3307, 0.1092, 0.081]], "relaxed_in": "r²SCAN+rVV10", "starting_structure": "a measured one from the Crystallography Open Database"}, "values": {"gap_slope_with_pressure_meV_per_GPa": -19.4, "gap_slope_with_log_volume_eV": 0.28, "least_direct_gap_slope_with_log_volume_eV": -0.35, "log_moment_slope_with_log_volume": null, "hydrostatic_bulk_modulus_GPa": 14.4}, "ground_state": {"method": "r²SCAN+rVV10", "program": "dft", "energy_above_hull_meV_per_atom": 289, "band_gap_eV": 0.81, "magnetic_order": "ferromagnetic", "kind_of_order_is_decided_in_this_method": false}, "notes_on_the_results": {"notes": ["With 2% less and more volume (steps of 0.02 in ln V), and the shape and atoms relaxed, in the same magnetic order, the pressure changes by +0.31 and −0.27 GPa, which is a bulk modulus of 14.4 GPa. Each 1% of volume changes a by 0.42%, b by 0.40% and c by 0.24%, and the angles too.", "The r²SCAN+rVV10 gap changes by −6 meV when squeezed and by +6 meV when stretched, so dE/d ln V is 0.28 eV and dE/dP is −19.4 meV per GPa.", "The least direct gap changes by +7 meV when squeezed and by −7 meV when stretched, so its dE/d ln V is −0.35 eV and its dE/dP is 24.4 meV per GPa.", "The moments are too weak for a slope, at 0.030 μB per atom. From the squeezed cell to the stretched one, the integral of the spin density's size is 0.030, 0.030 and 0.030 μB per atom.", "A slope of under 1 eV in the volume is within the method's error, so even its sign is unsure.", "The remaining notes are on the crystal's structure and ground state.", "The magnetic order is undecided, since the lowest states are too close to rank with confidence. The spins lie 7.4 Å or more apart and hardly couple, so they would be paramagnetic at all but the lowest temperatures."]}, "run_times": {"this_property": ["r²SCAN+rVV10 relaxation in a fixed cell, 11 runs (41 atoms, 80 k-points, spin-polarised): from 61 s (1 step) to 5.7 min (9 steps) on 16 vCPUs (Intel Xeon), summing to 32 min.", "r²SCAN+rVV10 single point with band energies, 3 runs (41 atoms, 80 k-points, spin-polarised): from 65 s (bands at 81 k-points) to 97 s (bands at 66 k-points) on 16 vCPUs (Intel Xeon), summing to 4.2 min.", "Together these used 9.6 vCPU-hours."]}}